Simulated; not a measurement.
{"reaction": "BiH2Et → BiH + C2H6", "what": "Reductive elimination of H–Et from ethyldihydridobismuth, in the gas", "ligands": {"Et": "ethyl"}, "about": "Each species is calculated as one uncharged molecule in vacuum, in its lowest form found, whatever its form in a real solid, liquid or vapour. Molecules are chosen to fill series, and some have never been made.", "series": ["Reductive elimination of H–Et from MH2Et, in the gas", "Reductive elimination of H–X from BiH2X, in the gas"], "method": {"program": "The DFT code, in Gaussian basis sets, with all electrons and scalar relativity (X2C).", "structures": "Shapes, conformers and spins were searched with the learned potential OrbMol-v2. The lowest few of each spin were then relaxed in PBE0-D3(BJ), which also gave the harmonic vibrations. That used x2c-TZVPPall on C and H, and the energies' basis on other atoms.", "energies": "Single points on those structures, each with a search for lower electronic states, in x2c-TZVPPall (quadruple zeta from K on) with added diffuse functions, and with no counterpoise correction. Open shells are unrestricted, and so is a singlet where that lowers it. Each species has the spin that is lowest in ωB97M-V, which is the main method. ωB97M(2) is a double hybrid.", "CCSD(T)": "On restricted Hartree–Fock orbitals, in x2c-TZVPPall, plus MP2's change on going to x2c-QZVPPall with added diffuse functions. Hf to Hg instead have cc-pwCVTZ-PP and cc-pwCVQZ-PP, with core potentials. The valence is correlated, with any shells just under it, and the rest is frozen. It isn't extrapolated to a complete basis.", "thermal_terms": "An ideal gas at 1 bar, of rigid rotors with PBE0-D3(BJ)'s unscaled harmonic vibrations. The entropy of modes under about 100 cm⁻¹ is damped by Grimme's formula. Only one conformer counts, so entropies and free energies of floppy molecules are rough. All the methods share these terms, and the spin–orbit shift.", "charges_and_bond_orders": "Intrinsic charges and spin populations come from the DFT code's own form of intrinsic atomic orbitals, and bond orders are Wiberg–Mayer indices in similar orbitals.", "spin_orbit_coupling": "Its shift is that of self-consistent two-component PBE0, in a triple-zeta basis with spin–orbit core potentials on heavy atoms. A light degenerate radical has its first-order lowering instead, and a free F, Cl or Br atom has its hydride's shift plus that lowering (an atom's from the DFT code's built-in PBE atom)."}, "check_against_measurements": "This reaction counts as unchecked, as the check had too few cases like it. On 16 measured enthalpies of reductive elimination (of H2, CH4, SiH4 or a halogen, mostly from groups 13 and 14), ωB97M-V is off by a mean of 11 kJ/mol (3.7%), and passes the marks that were set beforehand.", "check_of_the_search": "Of 139 random reactions that were searched again, with 2.5 times the effort and other random starts, 0 of 263 species and 2 of 32 saddles came out over 4 kJ/mol lower. The largest fall in a barrier was 41 kJ/mol (13%). The reaction enthalpies moved by a mean of 0.1 kJ/mol (0.04%). That leaves out 1 whose repeat hadn't ended.", "doubts": ["BiH has a degenerate ground state, whose spin–orbit lowering (about 30 kJ/mol to first order) is treated only roughly, and may be missed in part or wholly. Every method shares that error.", "Some of these results are doubtful; see the notes after them."], "products_less_reactants": {"enthalpy_at_298_K_kJ_per_mol": {"ωB97M-V": -27.2, "PBE0-D3(BJ)": -20.2, "r²SCAN-D4": -27.6, "ωB97M(2)": -23.9, "CCSD(T)": -23.9}, "agreement": "The 5 values agree on its sign. They span 7 kJ/mol, or 27% of ωB97M-V's.", "its_parts_kJ_per_mol": {"ωB97M-V electronic energy": 9.1, "spin–orbit shift": -43.2, "PBE0-D3(BJ) zero-point energy": 3.9, "heating to 298 K": 3.1}, "PBE0-D3(BJ)_entropy_at_298_K_J_per_mol_K": 118, "ωB97M-V_Gibbs_energy_at_1_bar_kJ_per_mol": {"298 K": -62, "500 K": -86, "700 K": -109}, "D3(BJ)_dispersion's_part_of_PBE0's_value_kJ_per_mol": 9.1}, "barrier": {"path": "One step, in the reactant's spin, in which a hydrogen moves from the centre to the ligand, which leaves. No other mechanism was searched, and one may be faster. No saddle in the product's spin was searched, nor the crossing to it, so the real rate may be higher or lower by powers of ten.", "search": "It's the lowest found in 16 tries with the learned potential OrbMol-v2, refined in PBE0-D3(BJ). It was followed downhill to both sides in PBE0-D3(BJ) too.", "check_against_measurements": "This reaction counts as unchecked, as the check had too few cases like it. A check on 9 measured activation energies (of β-hydride elimination from alkyls of B, Al and Ga, and of the decay of SiH4, Si2H6 and GeH4) missed its marks, as only 5 gave a saddle in PBE0. With ωB97M-V added for such saddles, 9 of the same cases give one, and ωB97M-V is off by a mean of 10 kJ/mol (6.3%), and most on Si2H6, whose saddle lies under its products. Its changes between like molecules are 83% off, and too few are clear for a verdict.", "notes": ["The saddle is a singlet, and leads to products of that spin or to their complex. Reaching the triplet product needs a change of spin, and a saddle in that spin may lie lower."], "from_the_separate_reactants_to_the_saddle_without_tunnelling": {"enthalpy_at_298_K_kJ_per_mol": {"ωB97M-V": 148.4, "PBE0-D3(BJ)": 142.3, "r²SCAN-D4": 140.2, "ωB97M(2)": 147.7, "CCSD(T)": 145.5}, "agreement": "The 5 values agree on its sign. They span 8 kJ/mol, or 6% of ωB97M-V's.", "its_parts_kJ_per_mol": {"ωB97M-V electronic energy": 164.3, "spin–orbit shift": -12.5, "PBE0-D3(BJ) zero-point energy": -3.5, "heating to 298 K": 0.1}, "PBE0-D3(BJ)_entropy_at_298_K_J_per_mol_K": 8, "ωB97M-V_Gibbs_energy_at_1_bar_kJ_per_mol": {"298 K": 146, "500 K": 145, "700 K": 145}, "D3(BJ)_dispersion's_part_of_PBE0's_value_kJ_per_mol": 0.1}, "saddle_in_PBE0-D3(BJ)": {"imaginary_wavenumber_cm⁻¹": 1231, "breaking": [{"bond": "Bi–H", "length_Å": 1.818, "order": 0.68}, {"bond": "Bi–C", "length_Å": 2.561, "order": 0.69}], "forming": [{"bond": "C–H", "length_Å": 1.537, "order": 0.3}], "moving_hydrogen's_intrinsic_charge_e": 0.07, "centre's_intrinsic_charge_e": 0.06, "atoms_Å": "Bi 0.000 0.000 0.000; H -0.424 -1.737 0.014; H -1.727 0.354 0.444; C -2.589 -0.907 2.145; C -1.617 0.232 1.972; H -2.077 -1.868 2.121; H -3.350 -0.918 1.362; H -3.100 -0.820 3.109; H -2.080 1.218 2.011; H -0.807 0.206 2.694"}}, "rates": {"method": "Transition-state theory for this one path, with no tunnelling or recrossing. It's capped where the step or its reverse would outrun the collisions of hard spheres 5 Å across. No saddle in the product's spin was searched, nor the crossing to it, so the real rate may be higher or lower by powers of ten. It's the forward rate alone, in the high-pressure limit, so a small molecule at a reactor's pressure can be far slower, and a surface far faster. The rates aren't checked against measurements, and an error of 10 kJ/mol changes one 8-fold at 300 °C. The methods share their entropies, whose error can be tenfold too, and isn't in the spread.", "200 °C": {"log10_of_the_rate_per_s": {"ωB97M-V": -3.0, "PBE0-D3(BJ)": -2.3, "r²SCAN-D4": -2.1, "ωB97M(2)": -2.9, "CCSD(T)": -2.7}, "spread_across_methods_in_powers_of_ten": 0.9, "in_ωB97M-V": {"set_by": "the saddle", "ΔH_kJ_per_mol": 148, "log10_of_the_prefactor_of_exp(−ΔH/RT)_per_s": 13.3}}, "300 °C": {"log10_of_the_rate_per_s": {"ωB97M-V": -0.1, "PBE0-D3(BJ)": 0.4, "r²SCAN-D4": 0.6, "ωB97M(2)": -0.1, "CCSD(T)": 0.1}, "spread_across_methods_in_powers_of_ten": 0.8, "in_ωB97M-V": {"set_by": "the saddle", "ΔH_kJ_per_mol": 147, "log10_of_the_prefactor_of_exp(−ΔH/RT)_per_s": 13.3}}, "400 °C": {"log10_of_the_rate_per_s": {"ωB97M-V": 1.9, "PBE0-D3(BJ)": 2.4, "r²SCAN-D4": 2.6, "ωB97M(2)": 2.0, "CCSD(T)": 2.1}, "spread_across_methods_in_powers_of_ten": 0.6, "in_ωB97M-V": {"set_by": "the saddle", "ΔH_kJ_per_mol": 146, "log10_of_the_prefactor_of_exp(−ΔH/RT)_per_s": 13.3}}}, "species": [{"species": "BiH2Et", "name": "ethyldihydridobismuth", "formula": "C2H7Bi", "spin": "singlet", "starts_relaxed": {"by the learned potential": 24, "by DFT, until clearly higher": 3}, "in_PBE0-D3(BJ)": {"bonds_to_the_centre": [{"ligand": "H", "count": 2, "distances_Å": {"Bi–H": 1.79}, "bond_order": 0.97, "relaxed_force_constant_N_per_m": 194, "ligand's_intrinsic_charge_e": -0.11}, {"ligand": "Et", "count": 1, "distances_Å": {"Bi–C": 2.263}, "bond_order": 0.95, "relaxed_force_constant_N_per_m": 171, "ligand's_intrinsic_charge_e": -0.18}], "angles_degrees": {"C–Bi–H": [92], "H–Bi–H": [90]}, "centre's_charge_e": {"intrinsic": 0.41, "Bader": 0.85}, "dipole_moment_D": 0.99, "highest_filled_level_eV": -6.94, "orbital_gap_eV": 6.41, "zero_point_energy_kJ_per_mol": 203.0, "entropy_at_298_K_J_per_mol_K": 324, "strongest_harmonic_infrared_bands_[cm⁻¹,km/mol]": [[592, 24], [767, 24], [1204, 28], [1811, 480], [3029, 46]], "atoms_Å": "Bi 0.000 0.000 0.000; H 0.158 -1.783 0.050; H -1.503 -0.149 -0.961; C -2.240 -1.003 2.064; C -1.149 0.040 1.949; H -1.836 -2.014 1.979; H -2.988 -0.886 1.277; H -2.757 -0.933 3.026; H -1.547 1.053 2.027; H -0.394 -0.075 2.729"}}, {"species": "BiH", "name": "bismuth monohydride", "formula": "HBi", "spin": "triplet", "⟨S²⟩_in_ωB97M-V": 2.005, "spins_tried": ["singlet", "triplet"], "starts_relaxed": {"by the learned potential": 18, "by DFT, until clearly higher": 2}, "in_PBE0-D3(BJ)": {"bonds_to_the_centre": [{"ligand": "H", "count": 1, "distances_Å": {"Bi–H": 1.792}, "bond_order": 0.99, "relaxed_force_constant_N_per_m": 194, "ligand's_intrinsic_charge_e": -0.09}], "centre's_charge_e": {"intrinsic": 0.09, "Bader": 0.29}, "centre's_intrinsic_spin_population": 2.06, "dipole_moment_D": 0.66, "highest_filled_level_eV": -6.15, "orbital_gap_eV": 3.42, "zero_point_energy_kJ_per_mol": 10.8, "entropy_at_298_K_J_per_mol_K": 214, "strongest_harmonic_infrared_bands_[cm⁻¹,km/mol]": [[1811, 232]], "atoms_Å": "Bi 0.000 0.000 0.000; H -0.210 0.771 1.604"}}, {"species": "C2H6", "name": "ethane", "formula": "C2H6", "smiles": "CC", "spin": "singlet"}], "notes_on_the_results": {"doubts": ["In PBE0-D3(BJ), the saddle keeps 1 stray imaginary mode, of up to 57i cm⁻¹, which pushing the atoms that way didn't remove."]}, "run_times": ["search over shapes, conformers and spins, with the learned potential OrbMol-v2, 3 runs (2 to 10 atoms): 12 to 43 s each on 4 vCPUs (AMD EPYC, Intel Xeon).", "PBE0-D3(BJ) relaxations and vibrations, in the DFT code, 3 runs (2 to 10 atoms): 12 to 129 s each on 4 vCPUs (AMD EPYC).", "single points in four functionals, with PBE0's charges and bond orders, in the DFT code, 4 runs (2 to 10 atoms): 19 to 211 s each on 4 vCPUs (AMD EPYC).", "PBE0 single points without and with spin–orbit coupling, in the DFT code, 4 runs (2 to 10 atoms): 5 to 11 s each on 4 vCPUs (AMD EPYC).", "CCSD(T) in a triple-zeta basis, and MP2 in a quadruple-zeta one, in the DFT code, 2 runs (10 atoms): 27 to 29 s each on 16 vCPUs (AMD EPYC).", "CCSD(T) in a triple-zeta basis, and MP2 in a quadruple-zeta one, in the DFT code, 2 runs (2 to 8 atoms): 8 s each on 4 vCPUs (AMD EPYC).", "search for the saddle point, with the learned potential OrbMol-v2 (10 atoms): 122 s on 4 vCPUs (AMD EPYC).", "PBE0-D3(BJ) saddle search and vibrations, in the DFT code (10 atoms): 340 s on 4 vCPUs (AMD EPYC)."]}